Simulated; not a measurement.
{"material": "amorphous Ta₄₀Al₃₁Hf₂₉ oxide", "nominal_atomic_percent": {"Al": 10.18, "Hf": 9.52, "O": 67.16, "Ta": 13.14}, "how_its_cells_were_made": "The learned potential PET-MAD-S 1.6 cooled 6 melts of about 103 atoms (starting temperature 4200 to 4500 K) at 93 to 99 K/ps, with its pressure corrected to DFT's, to 45% of their starting temperature, and then to 300 K in a few ps. VASP, in r²SCAN+rVV10 without spin, then relaxed each glass's atoms and volume at 0 K. Springs kept the hot anions from pairing. So fast a quench leaves more disorder than a real glass has, and the composition may really crystallise or unmix.", "cell": "Number 5 of 6. One cell's values scatter about the glass's.", "atoms_in_the_cell": {"Al": 10, "Hf": 10, "O": 70, "Ta": 14}, "structure": {"method": "A learned potential's quench, last relaxed in r²SCAN+rVV10 by our DFT code.", "cubic_cell_side_angstrom": 11.052, "positions_angstrom": {"Al": [[9.6, 0.51, 9.69], [8.22, 4.8, 2.35], [2.47, 2.42, 5.84], [4.25, 6.0, 10.0], [0.99, 10.06, 8.4], [3.91, 2.3, 3.14], [0.94, 0.6, 3.64], [5.59, 1.88, 0.27], [7.67, 6.66, 5.92], [2.39, 4.52, 8.15]], "Hf": [[3.14, 3.55, 0.37], [1.87, 7.64, 6.86], [9.58, 1.69, 2.0], [3.68, 10.69, 4.82], [3.6, 1.27, 8.38], [8.54, 8.12, 3.4], [10.93, 9.95, 0.62], [9.91, 9.75, 5.66], [5.13, 6.93, 1.96], [1.38, 8.24, 3.4]], "O": [[10.49, 6.81, 10.91], [2.71, 6.06, 7.5], [0.71, 2.62, 5.83], [7.51, 3.15, 8.23], [6.95, 2.92, 10.95], [6.9, 9.17, 8.91], [4.79, 7.52, 9.21], [8.02, 0.68, 9.0], [2.04, 10.08, 3.77], [4.54, 2.45, 1.51], [0.08, 6.97, 7.71], [6.77, 1.37, 5.45], [9.44, 0.38, 0.36], [4.73, 6.16, 5.6], [8.1, 10.01, 4.02], [8.21, 6.24, 7.67], [0.85, 8.35, 1.46], [4.36, 10.4, 9.36], [4.45, 5.53, 0.63], [2.23, 8.77, 8.58], [4.35, 8.37, 0.67], [0.41, 4.69, 3.95], [5.09, 3.06, 4.24], [6.39, 7.68, 6.77], [8.7, 10.92, 6.77], [7.97, 7.25, 9.97], [9.05, 2.46, 6.04], [8.09, 5.15, 0.57], [2.65, 3.63, 2.47], [9.33, 8.77, 1.35], [0.44, 9.38, 6.84], [5.61, 9.92, 5.01], [6.71, 7.4, 4.23], [11.01, 2.13, 3.38], [1.89, 0.45, 8.47], [4.21, 8.16, 3.43], [10.67, 10.14, 9.55], [1.95, 9.95, 10.97], [7.19, 5.04, 5.41], [4.85, 0.59, 3.37], [1.82, 6.89, 4.87], [6.08, 5.44, 9.36], [10.42, 1.93, 9.14], [10.85, 0.11, 4.86], [8.93, 7.78, 5.42], [7.67, 1.19, 2.62], [6.53, 5.12, 2.73], [0.64, 4.43, 8.57], [9.42, 4.55, 9.48], [10.07, 4.86, 6.14], [10.03, 3.05, 0.63], [0.2, 0.19, 2.05], [3.46, 8.86, 5.98], [1.67, 2.4, 10.65], [9.14, 6.32, 2.53], [3.32, 4.58, 9.63], [10.58, 8.64, 3.86], [6.19, 0.26, 0.09], [2.55, 7.05, 10.41], [2.55, 1.48, 4.09], [5.79, 0.96, 7.92], [2.89, 2.97, 7.54], [1.91, 6.43, 2.31], [4.32, 2.18, 10.11], [7.04, 7.65, 1.61], [3.48, 0.92, 6.29], [8.97, 3.48, 3.2], [2.88, 4.04, 5.18], [4.17, 5.62, 3.27], [1.23, 4.73, 0.32]], "Ta": [[3.33, 9.0, 10.25], [8.68, 7.07, 0.62], [10.08, 5.51, 7.82], [2.24, 5.05, 3.79], [7.52, 4.21, 9.78], [5.61, 4.82, 4.4], [6.3, 10.87, 9.35], [10.38, 3.32, 4.82], [7.82, 1.53, 7.05], [6.71, 0.3, 3.95], [5.02, 7.96, 5.14], [0.08, 3.28, 10.18], [1.18, 6.59, 0.54], [6.62, 7.32, 8.62]]}}, "density": {"method": "The volume that VASP's r²SCAN+rVV10 gave after the learned potential's quench.", "known_error": "It was 4% from the measured density (root mean square) in 45 oxide glasses and dense films.", "g_per_cm3": 7.02}, "thermal_conductivity": {"method": "Calculated by the harmonic theory of Allen and Feldman, in r²SCAN+rVV10 without spin, by our plane-wave PAW DFT code. That relaxed the cell's atoms again at its volume, to 0.003 eV/Å, and found its force constants by perturbation theory, at 500 eV and Γ. They were interpolated to 4×4×4 wavevectors, with the long-ranged forces of the Born charges. A mode's diffusivity sums its couplings to the others by the heat flux, and we gave that sum's delta function a Gaussian's standard deviation of 1.1 meV, which is four spacings of the lower half of the modes. The modes have Bose–Einstein statistics, and the structure is frozen at every temperature. Anharmonicity, the long free paths of sound waves, any electrons' heat and a film's interfaces are left out.", "known_error": "It usually reads low, and it failed its check on films. For about 55 bulk oxide glasses at room temperature, it gave a median 0.8 of the measured value, and 0.65 to 1.1 for eight in ten. About a quarter of those were measured as diffusivities, which we multiplied by our own heat capacities. For 19 oxide and nitride films the median was 0.8 too, but that range was 0.5 to 1.6, and it predicted the changes between one laboratory's films no better than assuming none. In–Zn and In–Ga–Zn oxides read 0.45 to 0.75, and no oxide of Hf or Zr could be checked. Other temperatures are nearly unchecked, and the cold values can be much lower still, as Si₃N₄'s was at 100 K.", "at_300_k_w_per_m_k": 0.732, "along_x_y_and_z_at_300_k_w_per_m_k": [0.719, 0.756, 0.721], "by_temperature_w_per_m_k": {"100 K": 0.357, "150 K": 0.493, "200 K": 0.596, "250 K": 0.674, "300 K": 0.732, "400 K": 0.81, "500 K": 0.855, "600 K": 0.884}}, "dielectric_response": {"method": "Perturbation theory in r²SCAN+rVV10 by our DFT code, on a shifted 2×2×2 mesh, with the ions' part from the harmonic modes at Γ. One soft mode can dominate that part in a cell.", "known_error": "These weren't themselves checked against measurements. In 356 oxide cells both constants were a median 2% above those of a method in VASP, whose static constant erred by about 25% against measured oxides. That one was 1.6 to 1.8 times too high for five of nine films with much La or Zr, and only 0.4 to 0.6 of the four highest measured constants, those of Nb₂O₅, SrTa₂O₆, LaLuO₃ and a bismuth borate.", "electronic_dielectric_constant": 3.84, "static_dielectric_constant": 14.7, "mean_born_charges_e": {"Al": 3.06, "Hf": 4.87, "O": -2.29, "Ta": 5.81}}, "run_times": ["r²SCAN+rVV10 relaxation, perturbation theory with a field and Allen–Feldman sums in our DFT code (104 atoms): 589 s on 16 vCPUs (AMD EPYC)."]}